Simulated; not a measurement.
{"formula": "TiBi4", "space_group": "Ibam", "property": "electric field gradients and quadrupole couplings", "method": {"name": "r²SCAN+rVV10", "program": "dft", "known_error": "In our tests on 74 crystals, 83 quadrupole couplings of various elements lay typically 10% from the measured ones, and within 25% four times in five, though small ones can be far off."}, "notes": ["The gradients are for atoms at rest. Vzz is the tensor's principal value of largest size. A coupling is the size of eQVzz/h, for the isotope's tabulated quadrupole moment Q (Stone, IAEA, INDC(NDS)-0833, 2021, and for Bi arXiv:2503.19488). A site's number counts its element's sites in the structure's order. The gradients are calculated with harder PAW data than usual, which can change the gradients at elements other than Bi by about a tenth.", "Spin–orbit coupling is left out, which can move the gradients at and beside Bi. In our tests it moved some heavy elements' by next to nothing, and Bi's in Bi₂Se₃ by over half."], "caution": "Some of these results are doubtful; see the notes after them.", "values": {"sites": {"Ti": {"Vzz_1e21_V_per_m2": -4.51, "asymmetry": 0.31, "isotope": "49Ti", "quadrupole_coupling_size_MHz": 26.9, "highest_NQR_line_MHz": 5.72}, "Bi1": {"Vzz_1e21_V_per_m2": -67.7, "asymmetry": 0.82, "Vzz_axis": "at 31° to its shortest bond (to Ti)", "isotope": "209Bi", "quadrupole_coupling_size_MHz": 690, "highest_NQR_line_MHz": 109}, "Bi2": {"Vzz_1e21_V_per_m2": -56.2, "asymmetry": 0.73, "Vzz_axis": "at 29° to its shortest bond (to Ti)", "isotope": "209Bi", "quadrupole_coupling_size_MHz": 574, "highest_NQR_line_MHz": 91.3}}}, "structure": {"cell": {"a": 7.274, "b": 13.403, "c": 5.848}, "sites": [["Ti", "4a", 0, 0, 0.25], ["Bi", "8j", 0.1585, 0.1671, 0], ["Bi", "8j", 0.1724, 0.4185, 0]], "relaxed_in": "r²SCAN+rVV10", "starting_structure": "a calculated one from the Alexandria database"}, "ground_state": {"method": "r²SCAN+rVV10", "program": "dft", "energy_above_hull_meV_per_atom": 77, "magnetic_order": "none"}, "notes_on_the_results": {"notes": ["By Löwdin's projections, Bi1's p orbital along the axis of Vzz holds 1.24 electrons, and the two across it 0.99 each on average; Bi2's p orbital along the axis of Vzz holds 1.20 electrons, and the two across it 0.97 each on average. These counts move charge from anions to cations, so they compare only between sites with like neighbours, and to about 0.03 electron. In our tests such counts followed large changes of a gradient, but not always those of about 10%.", "At Ti, a coarser mesh of k-points may change the gradient by up to a quarter, or by 0.04 × 10²¹ V/m² where it is small.", "Where the asymmetry is near 1, Vzz's sign and axis say little."]}, "run_times": {"this_property": ["r²SCAN+rVV10 single point with electric field gradients, 2 runs (10 atoms, 800 eV cutoff): 73 s (768 k-points) and 95 s (1,568 k-points) on 16 vCPUs.", "r²SCAN+rVV10 single point (10 atoms, 320 k-points): 16 s on 16 vCPUs (AMD EPYC).", "Together these used 49 vCPU-minutes."]}}